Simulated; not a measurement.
{"formula": "CaBPO5", "space_group": "P3_121", "property": "second-order optical susceptibility", "method": {"name": "r²SCAN perturbation theory to third order, for the electrons at low frequency with the ions held", "program": "The DFT code, with our own scripts for the figures over directions", "known_error": "In our tests on 17 crystals with gaps over 1.5 eV in r²SCAN, a main entry was typically 15% from the one measured with infrared light and at worst 3 times it, in NaNO₂, and small entries were far rougher."}, "notes": ["The response has local fields but no excitons, and keeps r²SCAN's own gap, which is about 6.2 eV on its k-mesh, though a mesh can miss the band edges.", "d is half of χ⁽²⁾, in Voigt's notation with x along a and z along c. Symmetry, and Kleinman's at low frequency, gives the entries that aren't listed, and all change sign in the inverted crystal.", "A powder's d is Kurtz and Perry's root mean square over orientations, which ignores phase matching. The largest d is a size, without its sign.", "Miller's ratio is the powder's d over the cube of the mean linear susceptibility.", "The remaining notes are on the crystal's structure and ground state.", "The gap in r²SCAN is typically 20 to 30% too narrow, by our tests."], "caution": "Some of these results are doubtful; see the notes after them.", "structure": {"cell": {"a": 6.623, "c": 6.723}, "sites": [["Ca", "3a", 0.3982, 0, "1/3"], ["B", "3a", 0.8977, 0, "1/3"], ["P", "3b", 0.4186, 0, "5/6"], ["O", "3b", 0.9521, 0, "5/6"], ["O", "6c", 0.1368, 0.6033, 0.3193], ["O", "6c", 0.158, 0.3502, 0.0403]], "relaxed_in": "r²SCAN", "starting_structure": "a calculated one from the Materials Project"}, "values": {"powder_d_pm_per_V": 0.15, "largest_d_with_pump_and_harmonic_polarised_alike_pm_per_V": 0.22, "light_polarised_for_that_d": "along a", "d_pm_per_V": {"d11": 0.22}, "refractive_indices_for_light_polarised": {"across c": 1.666, "along c": 1.677}, "miller_ratio_pm_per_V": 0.026}, "ground_state": {"method": "r²SCAN", "program": "dft", "energy_above_hull_meV_per_atom": 0, "magnetic_order": "none"}, "notes_on_the_results": {"notes": ["A vibration at Γ is imaginary, at 117i cm⁻¹, so in r²SCAN the crystal would distort, unless zero-point motion or heat holds it. The values are for the structure as it stands."]}, "run_times": {"this_property": ["r²SCAN DFPT Raman tensors and χ⁽²⁾ with their ground state (24 atoms, 3×3×3 k-mesh, further k-points of its own for the field's response): 35 s on 16 vCPUs (AMD EPYC)."]}}